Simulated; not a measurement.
{"fragment": "SiF3N(CH3)2", "formula": "SiC2H6NF3", "face": "CoSi₂(110)", "about": "Part of a network of reactions for the thermal atomic layer deposition of CoSi2 on itself. The slab was cut from the crystal at rev-vdW-DF2's lattice (a = 5.349 Å), and is 7.6 Å thick, with its lowest 60% of atoms held and Co and Si outermost. In rev-vdW-DF2 its surface energy is 16% above that of the lowest face that was tried, (111), at chemical potentials midway between those of the film's equilibria with its two neighbouring solids. In rev-vdW-DF2's tests of this slab with Cl, CO and an adatom, a finer k-mesh than the energies' moved an energy of adsorption by up to 0.03 eV (1.8%), a wider cell (where the site was the same) by 0.02 eV (1.3%), and more held layers by 0.03 eV (1.8%), where the percentages are of those energies' mean size.", "method": "Plane-wave PAW DFT. rev-vdW-DF2 made the structures and vibrations, from starts that learned potentials proposed, and r²SCAN+rVV10, optB88-vdW and RPBE are single points on those structures. optB88-vdW is close kin to rev-vdW-DF2, so their agreement shows little, and RPBE has no dispersion, so it binds large fragments too weakly. A star marks what is adsorbed. Each fragment is alone in its cell on a clean face, where a film that grows is crowded and rough. Energies are electronic, with no zero-point energy unless they say so. The slab is Co30Si60, with its lowest 54 atoms held, in a cell of 1.21 nm² by 25 Å, with a dipole correction. Its k-mesh is 2×2 shifted for structures and 3×3 shifted for energies, which are extrapolated from a Gaussian smearing of 0.2 eV. Each energy had a search for lower electronic states. rev-vdW-DF2's also tested for a magnet, and the other methods have spin only where it found one. Free molecules and solids were relaxed in rev-vdW-DF2 too, in cells and meshes of their own, and each method has one cutoff for them and the slab. Atoms count as bonded within 1.22 times the sum of their covalent radii plus 0.1 Å, and hollows of different stacking aren't told apart. Wavenumbers are with the slab held still, so by the reduced mass the stretch of a bond to one of its atoms is too low, by up to about half where that atom is much the lighter.", "search": "The learned potential PET-MAD relaxed 112 starts, which were made by bringing the free molecule down onto the face, so a form that lies behind a barrier isn't among them. It then tried 96 changes to the lowest. Another learned potential relaxed 144 more starts. DFT relaxed 5 of the proposed structures.", "known_errors": ["Against 9 binding energies of H, O and small molecules on Ru, Rh and Ir, derived from measurements, the mean absolute error was 0.33 eV (29% of the mean size) in rev-vdW-DF2, 0.49 (43%) in r²SCAN+rVV10, 0.33 (29%) in optB88-vdW and 0.29 (25%) in RPBE. In rev-vdW-DF2, all of them were too strong. RPBE's error is mostly that of NH₃ and two alkanes, which it binds too weakly or not at all. In rev-vdW-DF2, 7 differences between them of over 0.2 eV (0.61 on average) were 25% off, and 100% had the right sign. So rev-vdW-DF2 missed our pass mark (0.2 eV and 25%, with differences under 50% off and 85% right in sign). Trends between faces are barely tested. No measured case had a halogen, a precursor or a large ligand, or was on Mo or a compound.", "A random 75 early fragments were searched again, about three times as hard and from another seed. In rev-vdW-DF2 that found a state over 0.1 eV lower (3% of a mean formation energy) in 6 of them, by at most 0.8 eV. The larger ones among them had had about 50 to 65 starts on PET-MAD, where later ones have 112."], "adsorption_energy_eV": {"reaction": "SiF3N(CH3)2(g) → SiF3N(CH3)2*", "rev-vdW-DF2": -0.58, "r²SCAN+rVV10": -0.74, "optB88-vdW": -0.69, "RPBE": 0.4, "range": "1.14 eV, 189% of their mean size (0.16 eV without RPBE)", "signs": "differ, but only by RPBE's"}, "formation_energy_eV": {"reaction": "2 CH4(g) + NH3(g) + SiH4(g) + 3 HF(g) → SiF3N(CH3)2* + 6 H2(g)", "rev-vdW-DF2": -3.15, "r²SCAN+rVV10": -3.4, "optB88-vdW": -3.47, "RPBE": -1.24, "range": "2.23 eV, 79% of their mean size (0.32 eV without RPBE)", "signs": "agree"}, "desorption": {"about": "Whole, by detailed balance with an ideal gas, assuming that every collision sticks with no barrier, on 15 sites a nm². It may react sooner. The adsorbate's atoms vibrate harmonically on a rigid slab, with imaginary modes and those under 50 cm⁻¹ raised to that, which understates the entropy of what is loosely bound.", "°C": [200, 300, 400], "rev-vdW-DF2_zero_point_change_on_adsorbing_eV": 0.04, "free_energy_of_adsorption_at_10_Pa_eV": {"rev-vdW-DF2": [0.8, 1.08, 1.35], "r²SCAN+rVV10": [0.64, 0.91, 1.19], "optB88-vdW": [0.7, 0.97, 1.24]}, "log10_rate_constant_per_s": {"rev-vdW-DF2": [12.4, 13.3, 13.9], "r²SCAN+rVV10": [10.7, 11.8, 12.7], "optB88-vdW": [11.3, 12.4, 13.1], "range": [1.7, 1.5, 1.2]}, "unbound_at_this_structure_or_too_weakly_bound_for_a_rate_in": ["RPBE"]}, "in_rev-vdW-DF2": {"bonded": "no bond to the slab", "bonds_to_the_slab_Å": "none, and the nearest contact is 2.35 Å", "own_bonds_Å": {"C1–N5": 1.5, "N5–C6": 1.5, "N5–Si10": 1.75, "Si10–F11": 1.58, "Si10–F12": 1.59, "Si10–F13": 1.58}, "bader_charge_e": -0.01, "bader_charges_e": {"C1": 0.27, "N5": -1.4, "C6": 0.27, "Si10": 3.24, "F11": -0.86, "F12": -0.84, "F13": -0.86}, "work_function_eV": {"clean": 5.09, "with_it": 4.57}, "largest_move_of_a_slab_atom_Å": 0.24, "wavenumbers_cm-1": "21 43 58 71 80 109 165 209 224 252 272 284 288 316 377 401 439 654 828 900 922 962 996 1081 1090 1142 1221 1389 1414 1422 1436 1440 1453 2914 2920 2984 2990 3020 3030", "poses_and_their_eV_above_it_on_the_structures_mesh": [["no bond to the slab", 0.0], ["no bond to the slab", 0.15]], "structure_Å": "C1 0.00 0.00 3.09; H2 0.17 -0.01 4.18; H3 0.85 -0.49 2.59; H4 -0.91 -0.57 2.84; N5 -0.12 1.40 2.58; C6 1.10 2.16 3.01; H7 1.24 2.10 4.10; H8 1.98 1.72 2.51; H9 1.02 3.21 2.70; Si10 -1.55 2.11 3.28; F11 -2.87 1.37 2.82; F12 -1.49 1.95 4.86; F13 -1.63 3.67 3.01"}, "run_times": ["a search for a fragment's poses with the learned potential PET-MAD (103 atoms): 1,167 s on 16 vCPUs (AMD EPYC).", "relaxations with a learned potential, and not DFT (103 atoms): 38 s on one shared H100.", "rev-vdW-DF2 relaxation of a slab, 6 runs (90 to 103 atoms): 25 to 378 s each on 16 vCPUs (AMD EPYC, Intel Xeon).", "rev-vdW-DF2 single point on a slab, with a search for lower electronic states, 3 runs (90 to 103 atoms): 59 to 915 s each on 16 vCPUs (AMD EPYC, Intel Xeon).", "r²SCAN+rVV10 single point on a slab, with a search for lower electronic states, 2 runs (90 to 103 atoms): 132 to 157 s each on 16 vCPUs (AMD EPYC).", "optB88-vdW single point on a slab, with a search for lower electronic states, 2 runs (90 to 103 atoms): 61 to 154 s each on 16 vCPUs (AMD EPYC, Intel Xeon).", "RPBE single point on a slab, with a search for lower electronic states, 2 runs (90 to 103 atoms): 38 to 39 s each on 16 vCPUs (AMD EPYC).", "rev-vdW-DF2 force constants of an adsorbate by finite differences in the DFT code, 3 runs (103 atoms): 556 to 1,167 s each on 16 vCPUs (AMD EPYC, Intel Xeon)."]}